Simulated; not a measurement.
{"formula": "W2N", "space_group": "P6_3/mmc", "property": "lattice thermal conductivity", "of": {"temperature_K": 600}, "method": {"name": "the phonons' Boltzmann equation with three-phonon, four-phonon and isotope scattering but none by electrons, and wave-like tunnelling between branches, on forces from r²SCAN", "program": "The DFT code, phono3py 4.13 and FourPhonon 1.3, with our own scripts for the force constants", "known_error": "In our test on six metals, against the lattice's part in published calculations that have the electrons' scattering, three came within 15% and three were about 2 to 4 times too high, and four carbides and nitrides that we checked for their high values were 4 to 9 times too high."}, "notes": ["The conductivity is a mean over directions, for the perfect lattice as it is at 0 K, whether or not that survives to this temperature.", "The force constants were fitted to the forces in 92 randomly displaced supercells, without the long-range forces of Born charges, which need a gap.", "In r²SCAN the crystal has no gap, or one of under 0.1 eV. Heat that electrons carry, which is most of a good metal's, is left out, and so is their scattering of phonons. In our test, InAs, InSb and black phosphorus, whose calculated gaps are under 0.1 eV, came within 13% of their measured conductivities. Cu, TiC and θ-TaN came within 15% of the lattice's part in published calculations that have that scattering, but W was 4 times as high. Al was about 2 to 3.5 times as high as published even without it.", "The strongest bonds set the cubic forces' share, which says little of a loosely held atom.", "The carriers' medians are weighted by the heat that each mode carries, and that of the free path needn't be the product of the other two. These medians follow whichever modes still carry the heat, so more scattering can raise them.", "The carriers' speed along a direction is only its part that way, and the figures that name no direction are of the mean.", "Branches are counted from the lowest at each wavevector.", "The phonons' mesh has 2,205 wavevectors, and a listed mode's share of the heat is that of all its equivalent wavevectors together. The modes nearest Γ also stand for the longer waves that the mesh misses, so their shares, and those of the lowest frequencies, depend on the mesh. The four-phonon rates are sampled at random, so the lifetime and share of a mode that is scattered mostly that way can be far off.", "The grains' walls are taken to scatter every phonon.", "The heat capacity and the diffusivity too are the vibrations' alone.", "The supercells' electrons are smeared by 0.2 eV, which weakens any anomaly that comes from the Fermi surface.", "Wavevectors q are in the reciprocal axes of the conventional cell.", "The values leave out spin–orbit coupling."], "caution": "Some of these results are doubtful; see the notes after them.", "structure": {"cell": {"a": 2.85, "c": 10.33}, "sites": [["W", "4f", "1/3", "2/3", 0.6118], ["N", "2c", "1/3", "2/3", 0.25]], "relaxed_in": "r²SCAN", "starting_structure": "a calculated one from the Alexandria database"}, "values": {"conductivity_W_per_m_K": 57, "conductivity_by_axis_W_per_m_K": {"a": 74, "b": 74, "c": 22}, "isotopically_pure_conductivity_W_per_m_K": 64, "conductivity_in_100_nm_grains_W_per_m_K": 33, "lattice_thermal_diffusivity_mm2_per_s": 17, "isochoric_heat_capacity_MJ_per_m3_K": 3.25, "heat_carriers": {"median_free_path_nm": 62, "median_speed_km_per_s": 2.2, "median_lifetime_ps": 23, "percent_of_heat_capacity_that_carries_half_the_heat": 10}, "heat_carriers_along_the_best_direction": {"median_speed_km_per_s": 1.7, "median_lifetime_ps": 23, "percent_of_heat_capacity_that_carries_half_the_heat": 6.7}, "heat_carriers_along_the_worst_direction": {"median_speed_km_per_s": 1.9, "median_lifetime_ps": 26, "percent_of_heat_capacity_that_carries_half_the_heat": 1.3}, "frequency_below_which_heat_is_carried_cm-1": {"50%": 135, "90%": 187}, "percent_of_heat_by_frequency_cm-1": {"0 to 50": 7, "50 to 75": 6, "75 to 100": 9, "100 to 125": 17, "125 to 150": 26, "150 to 175": 20, "175 to 200": 9, "200 to 225": 4, "over 225": 2}, "percent_of_heat_by_branch": {"1": 11, "2": 10, "3": 15, "4": 11, "5": 10, "6": 6, "7 to 18": 38}, "modes_that_carry_the_most_heat": [{"branch": 3, "at": "q = (1/21, 0, 0)", "equivalent_wavevectors": 6, "frequency_cm-1": 37, "speed_km_per_s": 5.7, "lifetime_ps": 98, "percent_of_heat": 1.6}, {"branch": 3, "at": "q = (1/21, 0, 1/5)", "equivalent_wavevectors": 12, "frequency_cm-1": 51, "speed_km_per_s": 5.3, "lifetime_ps": 48, "percent_of_heat": 1.2}, {"branch": 3, "at": "q = (0, 0, 1/5)", "equivalent_wavevectors": 2, "frequency_cm-1": 41, "speed_km_per_s": 6.2, "lifetime_ps": 160, "percent_of_heat": 1.1}, {"branch": 2, "at": "q = (1/21, 0, 1/5)", "equivalent_wavevectors": 12, "frequency_cm-1": 32, "speed_km_per_s": 3.5, "lifetime_ps": 97, "percent_of_heat": 1.0}, {"branch": 7, "at": "q = (1/7, 1/21, 1/5)", "equivalent_wavevectors": 24, "frequency_cm-1": 126, "speed_km_per_s": 4.2, "lifetime_ps": 32, "percent_of_heat": 0.8}, {"branch": 5, "at": "q = (2/21, 1/21, 2/5)", "equivalent_wavevectors": 24, "frequency_cm-1": 109, "speed_km_per_s": 4.2, "lifetime_ps": 32, "percent_of_heat": 0.8}, {"branch": 5, "at": "q = (2/21, 1/21, 1/5)", "equivalent_wavevectors": 24, "frequency_cm-1": 99, "speed_km_per_s": 4.7, "lifetime_ps": 25, "percent_of_heat": 0.8}, {"branch": 7, "at": "q = (1/7, 1/21, 2/5)", "equivalent_wavevectors": 24, "frequency_cm-1": 134, "speed_km_per_s": 3.9, "lifetime_ps": 31, "percent_of_heat": 0.7}], "heat_capacity_weighted_anharmonic_linewidth_percent_of_frequency": 0.43, "cubic_forces_at_classical_thermal_displacements_percent_of_harmonic": 17, "four_phonon_percent_of_heat_carrying_phonons_scattering": 19, "tunnelling_percent_of_conductivity": 0}, "ground_state": {"method": "r²SCAN", "program": "dft", "energy_above_hull_meV_per_atom": 72, "magnetic_order": "none"}, "notes_on_the_results": {"notes": ["Its phonons live so long that scattering by electrons, which is left out, may well dominate. So the conductivity may be several times too high, and fall too fast with temperature.", "The conductivity would be 50% higher without four-phonon scattering, and 26% lower in the relaxation-time approximation. The rise without four-phonon scattering is more than those collisions' share suggests, partly since it rests on modes with little other scattering, which are sampled coarsely.", "Our own correction for the longest sound waves, which phono3py's mesh samples poorly, gives 3% of the conductivity.", "A separate calculation of its harmonic spectrum, by frozen waves, found no imaginary mode at its own wavevectors."]}, "run_times": {"this_property": ["Drawing of randomly displaced supercells: 1 s on 4 vCPUs (AMD EPYC).", "r²SCAN single point, 86 runs: from 6 s (18 atoms, 108 k-points) to 67 s (30 atoms, 140 k-points) on 16 vCPUs (AMD EPYC), summing to 23 min.", "r²SCAN single point, 10 runs (18 atoms, 75 k-points): 16 to 21 s each on 4 vCPUs (AMD EPYC), summing to 3.1 min.", "phono3py and FourPhonon, phonon Boltzmann transport with three-phonon scattering and randomly sampled four-phonon processes, after a fit of force constants to given forces (6 atoms, 2,205 three-phonon q-points): 3.8 min on 16 vCPUs (Intel Xeon).", "Together these used 7.4 vCPU-hours."]}}